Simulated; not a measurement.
{"title": "Selective deposition: Ru(EtCp)₂ [bis(ethylcyclopentadienyl)ruthenium] on a layer of the inhibitor SiMe₃(OMe) [methoxytrimethylsilane] on bare Ru(0001)", "layer": {"molecules_in_the_full_cell": 4, "molecules_per_nm2": 2.5, "note": "The layer is taken as given here, whether or not it would form and last at a process's temperature."}, "notation": "A star marks what is bound to the surface, and an inhibitor's group is written as its formula in square brackets.", "series": [{"series": "Selective deposition: Ru(EtCp)₂ [bis(ethylcyclopentadienyl)ruthenium] on a layer of SiMe₃(OMe) [methoxytrimethylsilane] on each surface", "what_changes": "the surface"}, {"series": "Selective deposition: each precursor on a layer of SiMe₃(OMe) [methoxytrimethylsilane] on bare Ru(0001)", "what_changes": "the precursor"}, {"series": "Selective deposition: Ru(EtCp)₂ [bis(ethylcyclopentadienyl)ruthenium] on a layer of each inhibitor on bare Ru(0001)", "what_changes": "the inhibitor"}], "method": {"slab": "The slab was cut from the bulk crystal, with 4 atomic layers. The lowest 2 are held at the bulk's places. Its pattern was then repeated in a wider cell. Learned potentials proposed the layer's packing. For this record DFT relaxed all but the 50 held atoms of the slab's 168 (Ru₁₀₀Si₄C₁₆H₄₄O₄), in a periodic cell of 13.49 by 13.49 Å at 120° (1.57 nm²) that is 30 Å high. Those atoms and that height are the full layer's.", "dft": "Plane-wave PAW DFT, with a cutoff of 540 eV (around which the plane waves fade out), a 2×2 mesh of k-points shifted from Γ by 0.5 and 0.5 of a step, Gaussian smearing of 0.2 eV and a dipole correction. Each gas is one molecule in a box, at the same cutoff. Structures were converged on r²SCAN+rVV10's own forces, to 0.05 eV/Å, or at worst 0.1, unless a doubt says otherwise, by our optimiser, in which a learned potential only chooses the next point. Each energy is then a single point with a search for lower electronic states, magnetic ones included. The values in optB88-vdW and rev-vdW-DF2 are such single points on r²SCAN+rVV10's structures, and not those methods' own minima or saddles.", "search": "The structures were proposed by the potential PET-MAD (PET-MAD-S 1.6, learned from r²SCAN without spin), with D3(BJ) added. For binding, the whole precursor was dropped on the layer from up to 28 starts, and the lowest were briefly annealed with the layer. A reaction's own start counts as bound too, unless the potential's way in to it has a hump that would hinder it. A lower start behind such a hump is noted, or listed as a reaction if it binds by over 1.8 eV. Each search's energies count from the lowest, in DFT, of a few forms of the layer alone, among them any lower one that it had itself made. These reactions were searched, unless a note says otherwise: the sort that is fastest on the clean face and up to two others, at the roomiest places that the layer leaves, and the likeliest of a few sorts of attack on the inhibitor. For each, the precursor was lowered into the layer from up to 28 starts, held with its bonds half made, and annealed. The lowest structures were climbed to saddles, or scanned along those bonds. Where the top was low, the precursor was also drawn back out by stages, to look for a higher point on its way in. DFT then converged the best path's top and its products, but didn't follow the path between them. A saddle has a negative curvature in DFT along the reacting bonds, and may have soft unstable motions besides. Where none was reached, the top is a structure that springs held, without the springs' energy, which can lie above or below the true saddle. Where the way in has a top too, the values are for the one whose free energy at 500 K is estimated to be higher, and each rate takes whichever is higher by its own method and temperature. A second learned potential also annealed some of the best structures, and its structure is used where DFT found that clearly lower. A lower pose or path, or another reaction altogether, may exist.", "states": "All of these are r²SCAN+rVV10's, unless a key names another method. An atom's number is its place in the cell, and a bonded neighbour is any atom within about 1.3 times the sum of the covalent radii, which at a saddle can be a mere contact. Energies count from the surface before the step, with any arriving gas far away. The dipole is the whole cell's, and is positive where its positive end is on top. The room above a site is the mean distance to the inhibitors' nearest heavy atom from points 1.5, 3 and 4.5 Å above it, each counted up to 6 Å. Positions are those of the precursor and the atoms that hold it, with the vacuum along +z.", "rates": "Rates are by transition-state theory, from each named method's energies on r²SCAN+rVV10's structures, with a value for each temperature. The spread is the range of the methods' logarithms. rev-vdW-DF2 and optB88-vdW are close kin, so their agreement shows little. Gases are ideal, with their translation, rigid rotation, symmetry number and spin. Estimated vibrations come from a rule of ours, which turns a gas's rigid motions into soft vibrations and is fitted to calculated ones, so their prefactors are only typical ones. On 919 calculated states, most of them outside that fit, it misses the free energy's thermal part by 12% on average (about 13-fold in a rate at 280 °C), and by far more with bulky ligands, so it's shifted to match a like calculated state where there is one. For a bulky precursor that is bonded or reacting on an insulator's layer, that shift instead comes from fits of ours to how tightly its structure is held, made on about 4,000 calculated states. With each face left out in turn, they miss those states' thermal part by 5% on average (about threefold in a rate at 250 °C). They're less sure in the most crowded states, and at a top that is no saddle. On a conductor's layer the same fits are used, and are less sure, since they were made on insulators. They're corrected there by half of their mean miss on the clean face, for that precursor or else for others. Every site is taken to cover 0.2 nm², to match the calculated one, to ignore its neighbours and to trap each molecule that strikes it while it's empty. Desorption follows from that by detailed balance. “At once” marks a constant over kT/h, about 10¹³ s⁻¹, where this theory fails and no spread is given. A reaction's rate is how fast an unreacted site is converted for good, if that were its only reaction. A product can fall back until its by-product leaves, or until a further step uses it up, which is assumed to take a second. Only the time that a site spends unreacted is counted, so a rate can exceed that step's. An H atom that splits off an arriving molecule on a metal is assumed not to return. The rate includes the wait for a molecule, so it can't exceed the collisions, and methods that all reach that limit may still differ on the barrier. Tunnelling, other conformers and a weakly bound molecule's free gliding are left out, so the spread isn't the whole error. These are single steps on an ideal face, and not rates of growth."}, "known_errors": ["This method's transition states missed our check against measurements: r²SCAN+rVV10 put 18 of 19, mostly of small molecules on silicon and metals, lower against the gas than experiments do, and was off by 0.38 eV on average (76% of their mean size, or 3.7 decades in a rate at 250 °C), and rev-vdW-DF2 by 0.30 eV (59%). A second check judged r²SCAN+rVV10's mean errors by pass marks that we fixed beforehand. Its measurements are mostly of small molecules, and its desorptions mostly of weakly bound ones, near 200 K. The 55 free-energy barriers to desorption from metals were 22% off, mostly too high, which passes, but is no better than guessing one value for all (rev-vdW-DF2 was 30% off, mostly too low, and misses). Without Au and Ag r²SCAN+rVV10's error is 32%, which would miss. The 31 on bare oxides and graphite were 18% off, which passes (rev-vdW-DF2 was 29% off, and misses). The 20 prefactors of desorption were 1.5 decades off, mostly too high, which only just passes, but is no better than guessing one value for all. The 16 free-energy barriers to a first reaction on metals were 26% off, mostly too low, which misses (rev-vdW-DF2 was 26% off, mostly too low, and misses). The 14 free-energy barriers to a layer's decomposition on metals were 51% off, mostly too high, which misses, and is no better than guessing one value for all (rev-vdW-DF2 was 50% off, and misses). The worst was four times too high, in a perfect layer that left its fragments no free site, and 3 more layers gave no value. The 10 chances that a precursor reacts at a collision were 4.2 decades off, too high in 8, which misses, and is no better than guessing one value for all (rev-vdW-DF2 was 4.0 decades off, too high in 8, and misses). About half of those references are our estimates from the dose that saturates a face, whereas the calculation is for its best site. The 12 chances that H₂ or CH₄ reacts at a collision with a metal were 1.6 decades off, too high in 12, which passes (rev-vdW-DF2 was 1.0 decades off, too high in 10, and passes). The 43 full layers' densities were 27% off, which misses. On metals the outcome was right for 42 of 43 molecules that react on heating, and 18 of 27 that leave whole, which misses. Another 5 of its slowest cases hadn't ended. No rate was checked for a precursor of Mo, Ru or Hf, on a native oxide, or for any precursor on a layer.", "The layer is one packing in a small periodic cell, on an ideal slab, and a missing molecule repeats in every cell. A real layer has a range of gaps, and boundaries and dirt, and can spread aside to make room. A co-reactant can also change it, as by hydrolysing a silane's remaining ligands. So these numbers don't say whether a real film grows. No barrier in a layer has been checked against a measurement.", "Forty cases on layers were searched again, from another seed and with twice the effort. In r²SCAN+rVV10, 76 bound states moved by 0.06 eV on average (5% of the binding), and three were lower by 0.2 to 0.9 eV. 126 reactions' tops moved by 0.15 eV (13% of their mean distance from the gas's level): 12 were lower by 0.2 to 1.3 eV, and 14 higher by 0.2 to 1.0. So the fastest rate at 250 °C moved over a hundredfold on 17 of 75 faces. Both searches share their potentials and their rules for sites, and can miss the same path.", "Outside the rates, energies are electronic ones, extrapolated to no smearing, with no zero-point, thermal or entropy terms and no spin–orbit coupling. They hold for this slab and coverage, and the slab's size wasn't varied for this case.", "These are calculated steps on ideal slabs, and no forecast of whether or where a film grows, even where the methods agree. A rule that we built on such steps called 22 of 50 published cases of selective deposition rightly (44%), where always saying “no selectivity” gets 25."], "doubts": ["Some of these results are doubtful; see the notes after them."], "on_the_full_layer": {"the_layer_alone": {"room_above_the_roomiest_site_Å": 2.4, "work_function_eV": 3.16, "dipole_e_Å": 1.74}, "binding": {"value": {"quantity": "adsorption energy of the whole precursor, which is negative where it binds", "eV": {"r²SCAN+rVV10": -0.71, "optB88-vdW": -0.86, "rev-vdW-DF2": -0.6}, "agreement": "The slab's 3 methods with dispersion agree on the sign, and span 0.26 eV, or 37% of r²SCAN+rVV10's value."}, "held_by": "no bond or hydrogen bond, going by distances", "shortest_distances_Å": {"its C to an inhibitor's H": 2.66}, "height_of_its_Ru_above_the_undisturbed_layer's_highest_heavy_atom_Å": 2.7, "bader_charge_of_the_bound_molecule_e": 0.01}, "reactions": [{"sort": "scission of one of its C–H bonds", "equation": "Ru(EtCp)₂ → C₁₄H₁₇Ru* + H*, by C–H scission", "outcome": "DFT converged a saddle. On the way in between the inhibitors, the potential found no hump that lay above both its own top of the reaction and a level 1.1 eV under the gas.", "doubts": ["Some of these results are doubtful; see the notes after them."], "values": [{"quantity": "energy of the saddle, from the layer and the gas apart", "eV": {"r²SCAN+rVV10": 0.69, "optB88-vdW": 0.69, "rev-vdW-DF2": 0.89}, "agreement": "The slab's 3 methods with dispersion agree on the sign, and span 0.20 eV, or 29% of r²SCAN+rVV10's value."}, {"quantity": "barrier, from the bound precursor to the saddle", "eV": {"r²SCAN+rVV10": 1.39, "optB88-vdW": 1.55, "rev-vdW-DF2": 1.49}, "agreement": "The slab's 3 methods with dispersion span 0.16 eV, or 12% of r²SCAN+rVV10's value."}, {"quantity": "that top less the same reaction's on the clean face, each from its own reactants apart, in its own cell and at its own best site, which needn't be the same one", "eV": {"r²SCAN+rVV10": 3.63, "optB88-vdW": 3.1, "rev-vdW-DF2": 3.41}, "agreement": "The slab's 3 methods with dispersion agree on the sign, and span 0.53 eV, or 15% of r²SCAN+rVV10's value."}, {"quantity": "reaction energy with all the products on the surface, from the layer and the gas apart", "eV": {"r²SCAN+rVV10": -0.41, "optB88-vdW": -0.27, "rev-vdW-DF2": -0.11}, "agreement": "The slab's 3 methods with dispersion agree on the sign, and span 0.30 eV, or 73% of r²SCAN+rVV10's value."}], "states": [{"state": "the reaction's top", "energy_eV": 0.69, "lengths_Å": {"C173–H180": 1.41, "H180–Ru99": 3.44, "C173–Ru94": 2.25}, "height_of_its_Ru_above_the_undisturbed_layer's_highest_heavy_atom_Å": 1.7, "bonded_neighbours_Å": {"Ru94": "H180 1.63, C173 2.25, 9 Ru at 2.62 to 2.77", "Ru99": "9 Ru at 2.53 to 2.73", "C173": "H181 1.09, H182 1.15, C172 1.53, Ru94 2.25", "H180": "Ru94 1.63"}, "bader_charges_e": {"Ru94": 0.04, "Ru99": -0.03, "C173": -0.14, "H180": 0.0}, "work_function_eV": 3.23, "dipole_e_Å": 1.67}, {"state": "the products on the surface", "energy_eV": -0.41, "lengths_Å": {"C173–H180": 2.83, "H180–Ru99": 3.29, "C173–Ru94": 2.16}, "height_of_its_Ru_above_the_undisturbed_layer's_highest_heavy_atom_Å": 1.5, "bonded_neighbours_Å": {"Ru94": "H180 1.87, C173 2.16, 9 Ru at 2.57 to 2.82", "Ru99": "9 Ru at 2.54 to 2.74", "C173": "H181 1.10, H182 1.15, C172 1.54, Ru94 2.16, Ru98 2.41", "H180": "Ru95 1.86, Ru90 1.87, Ru94 1.87"}, "bader_charges_e": {"Ru94": 0.19, "Ru99": 0.01, "C173": -0.24, "H180": -0.28}, "work_function_eV": 3.31, "dipole_e_Å": 1.6}], "positions_Å": {"the reaction's top": "Ru94 0.00 7.85 12.43; Ru98 1.38 10.07 12.29; Ru99 -1.35 10.13 12.27; Ru169 -0.96 10.02 18.53; C170 0.89 9.40 17.59; C171 0.01 9.89 16.57; C172 -0.54 9.15 15.40; C173 0.56 8.67 14.45; C174 -0.24 11.27 16.86; C175 0.47 11.62 18.05; C176 1.17 10.47 18.50; H177 1.27 8.39 17.66; H178 -1.11 8.28 15.74; H179 -1.23 9.80 14.85; H180 -0.05 7.47 14.01; H181 1.33 8.12 15.00; H182 1.12 9.62 14.15; H183 -0.84 11.91 16.25; H184 0.48 12.60 18.52; H185 1.81 10.40 19.37; C186 -2.19 10.33 20.31; C187 -3.05 10.30 19.17; C188 -4.08 11.33 18.83; C189 -5.29 11.26 19.77; C190 -2.90 9.02 18.55; C191 -1.95 8.26 19.31; C192 -1.51 9.08 20.40; H193 -2.08 11.16 20.99; H194 -3.64 12.33 18.87; H195 -4.43 11.18 17.80; H196 -4.98 11.45 20.80; H197 -5.74 10.27 19.74; H198 -6.05 11.99 19.50; H199 -3.41 8.68 17.66; H200 -1.62 7.26 19.09; H201 -0.79 8.79 21.15"}, "notes_on_the_results": {"doubts": ["Its saddle wasn't followed down to the reactants and the products."]}}, {"sort": "an attack at the O that anchors the inhibitor, with a ligand going to the face's Ru", "equation": "[C₃H₉OSi]* + Ru(EtCp)₂ → EtCp* + [C₃H₉OSi]Ru(EtCp)*", "outcome": "Its products didn't keep their bonds as DFT relaxed them."}], "not_searched": ["The clean face's reaction Ru(EtCp)₂ → Ru(EtCp)* + EtCp* wasn't searched here."], "rates": {"celsius": [150, 250, 350], "gas_pressure_Pa": 10, "log10_collisions_with_a_site_per_second": [4.2, 4.1, 4.1], "the_whole_molecule": {"vibrations": "estimated", "entropy_of_adsorption_J_per_mol_K_at_250_C_and_1_bar": -198, "desorption": {"log10_prefactor_per_second_at_250_C": 18.2, "arrhenius_activation_energy_eV_at_250_C": {"r²SCAN+rVV10": 0.59, "optB88-vdW": 0.74}, "log10_rate_constant_per_second": {"r²SCAN+rVV10": [11.1, 12.5, "at once"], "rev-vdW-DF2": [12.4, "at once", "at once"], "optB88-vdW": [9.4, 11.1, 12.2], "spread": [3.0, null, null]}}, "log10_share_of_sites_taken_if_it_did_not_react": {"r²SCAN+rVV10": [-7.0, -8.4, -9.3], "rev-vdW-DF2": [-8.2, -9.4, -10.2], "optB88-vdW": [-5.2, -7.0, -8.1], "spread": [3.0, 2.4, 2.1]}}, "reactions": [{"equation": "Ru(EtCp)₂ → C₁₄H₁₇Ru* + H*, by C–H scission", "note": "By r²SCAN+rVV10 at 250 °C its H could return within a second, so its rate holds only if that H is carried off.", "vibrations": "estimated", "over_its_transition_state_from_the_bound_molecule": {"log10_prefactor_per_second_at_250_C": 12.6, "arrhenius_activation_energy_eV_at_250_C": {"r²SCAN+rVV10": 1.19, "rev-vdW-DF2": 1.29, "optB88-vdW": 1.35}, "log10_rate_constant_per_second": {"r²SCAN+rVV10": [-1.6, 1.1, 3.0], "rev-vdW-DF2": [-2.7, 0.2, 2.2], "optB88-vdW": [-3.4, -0.4, 1.7], "spread": [1.8, 1.5, 1.3]}}, "log10_reverse_rate_constant_per_second": {"r²SCAN+rVV10": [0.1, 2.6, 4.2], "rev-vdW-DF2": [1.3, 3.5, 5.0], "optB88-vdW": [1.7, 3.8, 5.3], "spread": [1.6, 1.2, 1.1]}, "log10_chance_that_a_colliding_molecule_reacts_before_it_leaves": {"r²SCAN+rVV10": [-12.7, -11.4, -10.5], "rev-vdW-DF2": [-15.2, -13.4, -12.1], "optB88-vdW": [-12.8, -11.5, -10.5], "spread": [2.5, 2.0, 1.6]}, "log10_rate_per_site_per_second": {"r²SCAN+rVV10": [-8.5, -7.3, -6.4], "rev-vdW-DF2": [-11.0, -9.2, -8.0], "optB88-vdW": [-8.6, -7.3, -6.4], "spread": [2.5, 1.9, 1.6]}}]}}, "on_the_layer_with_one_molecule_missing": {"the_layer_alone": {"room_above_the_roomiest_site_Å": 4.7, "work_function_eV": 3.5, "dipole_e_Å": 1.45}, "binding": {"origin": "It was proposed on the full layer, and DFT began from that layer's structures less the missing molecule, since the search here had found nothing as low.", "value": {"quantity": "adsorption energy of the whole precursor, which is negative where it binds", "eV": {"r²SCAN+rVV10": -1.11, "optB88-vdW": -1.07, "rev-vdW-DF2": -0.79}, "agreement": "The slab's 3 methods with dispersion agree on the sign, and span 0.32 eV, or 29% of r²SCAN+rVV10's value."}, "held_by": "no bond or hydrogen bond, going by distances", "shortest_distances_Å": {"its C to the face's Ru": 2.65}, "height_of_its_Ru_above_the_undisturbed_layer's_highest_heavy_atom_Å": 0.2, "bader_charge_of_the_bound_molecule_e": 0.01}, "reactions": [{"sort": "scission of one of its C–H bonds", "equation": "Ru(EtCp)₂ → C₁₄H₁₇Ru* + H*, by C–H scission"}], "not_searched": ["No further reaction was searched, since in the learned potential the precursor reacts freely with the face itself."], "rates": {"celsius": [150, 250, 350], "gas_pressure_Pa": 10, "log10_collisions_with_a_site_per_second": [4.2, 4.1, 4.1], "the_whole_molecule": {"vibrations": "estimated", "entropy_of_adsorption_J_per_mol_K_at_250_C_and_1_bar": -198, "desorption": {"log10_prefactor_per_second_at_250_C": 18.2, "arrhenius_activation_energy_eV_at_250_C": {"r²SCAN+rVV10": 0.99, "rev-vdW-DF2": 0.67, "optB88-vdW": 0.96}, "log10_rate_constant_per_second": {"r²SCAN+rVV10": [6.4, 8.7, 10.2], "rev-vdW-DF2": [10.2, 11.7, 12.8], "optB88-vdW": [6.8, 9.0, 10.5], "spread": [3.8, 3.0, 2.6]}}, "log10_share_of_sites_taken_if_it_did_not_react": {"r²SCAN+rVV10": [-2.2, -4.5, -6.1], "rev-vdW-DF2": [-6.0, -7.6, -8.7], "optB88-vdW": [-2.6, -4.9, -6.4], "spread": [3.8, 3.1, 2.6]}}, "reactions": [{"equation": "Ru(EtCp)₂ → C₁₄H₁₇Ru* + H*, by C–H scission"}]}}, "notes_on_the_results": {"doubts": ["Of the full layer's 4 molecules, 2 broke further than its equation says, as it was packed."]}, "run_times": ["annealing of the layer with the learned potential PET-MAD and D3(BJ), 2 runs (151 to 168 atoms): 325 to 935 s each on 16 vCPUs (AMD EPYC, Intel Xeon).", "search for the precursor's poses on the layer with the learned potential PET-MAD and D3(BJ), 2 runs (184 to 201 atoms): 737 to 1,227 s each on 16 vCPUs (AMD EPYC, Intel Xeon).", "search for the precursor's reaction in the layer with the learned potential PET-MAD and D3(BJ), 3 runs (184 to 201 atoms): 2,741 to 3,245 s each on 16 vCPUs (AMD EPYC, Intel Xeon).", "r²SCAN+rVV10 relaxation of a molecule in the DFT code, with the learned potential PET-MAD choosing the steps, 2 runs (33 atoms): 48 to 336 s each on 16 vCPUs (AMD EPYC).", "r²SCAN+rVV10 single point of a molecule in the DFT code, with a search for lower electronic states (33 atoms): 36 s on 16 vCPUs (AMD EPYC).", "r²SCAN+rVV10 relaxation, with the learned potential PET-MAD choosing the steps, 17 runs (151 to 201 atoms): 75 to 3,332 s each on 16 vCPUs (AMD EPYC, Intel Xeon).", "anneals by molecular dynamics, and relaxations with a learned potential, and not DFT, 7 runs (184 to 201 atoms): 75 to 196 s each on one shared H100.", "r²SCAN+rVV10 single point, with a search for lower electronic states, 9 runs (151 to 201 atoms): 1,658 to 8,646 s each on 16 vCPUs (AMD EPYC, Intel Xeon).", "r²SCAN+rVV10 search for a saddle in the DFT code, with the learned potential PET-MAD choosing the steps, 4 runs (184 to 201 atoms): 525 to 1,115 s each on 16 vCPUs (AMD EPYC, Intel Xeon).", "rev-vdW-DF2 single point, with a search for lower electronic states, 9 runs (151 to 201 atoms): 828 to 4,573 s each on 16 vCPUs (AMD EPYC, Intel Xeon).", "optB88-vdW single point, with a search for lower electronic states, 9 runs (151 to 201 atoms): 750 to 3,364 s each on 16 vCPUs (AMD EPYC, Intel Xeon).", "rev-vdW-DF2 single point of a molecule in the DFT code, with a search for lower electronic states (33 atoms): 32 s on 16 vCPUs (AMD EPYC).", "optB88-vdW single point of a molecule in the DFT code, with a search for lower electronic states (33 atoms): 22 s on 16 vCPUs (AMD EPYC)."]}